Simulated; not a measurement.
{"formula": "Mg6NiMnO8", "space_group": "P4/mmm", "property": "dielectric response", "method": {"name": "r²SCAN+U (U = 2.4 eV on Ni and 1.7 eV on Mn) finite displacements for the vibrations and the Born charges, by forces and Berry phases, and HSE06 perturbation theory for the electronic permittivity, at 0 K, in its magnetic order and averaged over that order's domains", "program": "dft", "known_error": "In our tests of this method on magnetic insulators in which HSE06 gave a value, most of them with a U, the electronic permittivity was typically 5% from the measured one (12 crystals, whose mean errors reached 10%), and the static one typically 7% (15, many measured at room temperature, whose mean errors reached 21%)."}, "notes": ["Perturbation theory here doesn't take r²SCAN with spin, so the electronic permittivity is HSE06's, on the same structure.", "The indices and the reflectance, at normal incidence, hold well below the gap and above the vibrations, and the polarisability is by Clausius and Mossotti's relation. A single permittivity is a mean over directions, and the single index and the reflectance follow from the mean electronic permittivity. The principal indices are listed lowest first, and the birefringence is their spread.", "Tensors have x along a and y in the plane of a and b, and a Born tensor is that of the atom at its site's listed position, with a row for each direction of the field. An element's sites are numbered in the structure's order.", "The listed frequencies are harmonic, at Γ and transverse, with each degenerate set given once. Stability away from Γ wasn't calculated.", "The remaining notes are on the crystal's structure and ground state.", "In our tests on oxides, the gap in r²SCAN with a U missed measured ones by 0.5 eV on average, and was about as often too wide as too narrow.", "r²SCAN+U can choose the wrong magnetic order, or give one to a crystal that really has none."], "caution": "The crystal's structure or ground state is in some doubt; see the notes after the results.", "structure": {"cell": {"a": 4.243, "c": 8.473}, "sites": [["Mg", "1a", 0, 0, 0], ["Mg", "1c", 0.5, 0.5, 0], ["Mg", "4i", 0, 0.5, 0.249], ["Ni", "1b", 0, 0, 0.5], ["Mn", "1d", 0.5, 0.5, 0.5], ["O", "2e", 0, 0.5, 0.5], ["O", "2f", 0, 0.5, 0], ["O", "2g", 0, 0, 0.2501], ["O", "2h", 0.5, 0.5, 0.2419]], "relaxed_in": "r²SCAN+U (U = 2.4 eV on Ni and 1.7 eV on Mn)", "starting_structure": "a calculated one from the Materials Project"}, "values": {"static_permittivity": 11.2, "electronic_permittivity": 3.44, "ionic_permittivity": 7.76, "refractive_index": 1.85, "principal_refractive_indices": [1.829, 1.866, 1.866], "birefringence": 0.038, "reflectance_below_the_gap": 0.089, "electronic_polarisability_Å3_per_formula_unit": 16.3, "static_permittivity_tensor": [[11.3, 0, 0], [0, 11.3, 0], [0, 0, 10.9]], "electronic_permittivity_tensor": [[3.48, 0, 0], [0, 3.48, 0], [0, 0, 3.34]], "born_charges_e": [{"site": "Mg1", "mean": 2.1, "tensor": [[2.0, 0, 0], [0, 2.0, 0], [0, 0, 2.29]]}, {"site": "Mg2", "mean": 2.04, "tensor": [[1.97, 0, 0], [0, 1.97, 0], [0, 0, 2.16]]}, {"site": "Mg3", "mean": 2.02, "tensor": [[2.02, 0, 0], [0, 2.0, 0], [0, 0, 2.03]]}, {"site": "Ni", "mean": 1.98, "tensor": [[2.1, 0, 0], [0, 2.1, 0], [0, 0, 1.75]]}, {"site": "Mn", "mean": 2.25, "tensor": [[2.34, 0, 0], [0, 2.34, 0], [0, 0, 2.06]]}, {"site": "O1", "mean": -2.11, "tensor": [[-2.31, 0, 0], [0, -2.5, 0], [0, 0, -1.51]]}, {"site": "O2", "mean": -2.07, "tensor": [[-1.99, 0, 0], [0, -1.99, 0], [0, 0, -2.22]]}, {"site": "O3", "mean": -2.0, "tensor": [[-1.89, 0, 0], [0, -1.89, 0], [0, 0, -2.23]]}, {"site": "O4", "mean": -2.03, "tensor": [[-1.94, 0, 0], [0, -1.94, 0], [0, 0, -2.22]]}], "infrared_active_frequencies_cm-1": [167, 195, 204, 260, 269, 318, 324, 363, 378, 381, 392, 397, 414, 439, 442, 499, 520, 532, 584], "permittivity_that_each_adds": [0.02, 0.07, 0.04, 0.15, 0.03, 0.0, 0.3, 4.3, 0.93, 0.69, 0.9, 0.03, 0.0, 0.0, 0.0, 0.11, 0.14, 0.02, 0.02], "other_optical_frequencies_cm-1": [207, 276, 320, 330, 363, 391, 397, 441, 457, 475, 626], "highest_polar_longitudinal_frequency_cm-1": 702}, "ground_state": {"method": "r²SCAN+U", "program": "dft", "energy_above_hull_meV_per_atom": 20, "magnetic_order": "antiferromagnetic"}, "notes_on_the_results": {"notes": ["Of the 7.76 that the ions add to the mean permittivity, 4.30 comes from the vibration at 363 cm⁻¹ (kinetic energy 69% O and 24% Mg), 0.93 from that at 378 cm⁻¹ (57% O and 35% Mg) and 0.90 from that at 392 cm⁻¹ (76% Mg and 23% O). The lowest vibration that adds 0.1 or more is at 260 cm⁻¹ (31% Mn, 28% Ni, 21% Mg and 20% O), and adds 0.15. The polar vibrations' mean frequency, weighted by what each adds and taken over inverse squares, is 365 cm⁻¹.", "The lowest optical vibration's kinetic energy is 33% Mn, 27% Mg, 21% Ni and 19% O, and the highest one's 75% O and 25% Mg.", "The structure's symmetry forbids piezoelectricity.", "For comparison, the crystal was relaxed again and calculated wholly in PBEsol, with a U of 3.9 eV on Mn and 6.2 eV on Ni. Its volume there is 0.2% larger. Its gap on the k-mesh is then 2.16 eV. That gives a mean electronic permittivity of 3.80 and a static one of 11.9, with the lowest vibration at 161 cm⁻¹. That relaxation, and any run in PBEsol with phonons or Berry phases, count in this record's times, but not in its values.", "The remaining notes are on the crystal's structure and ground state.", "Another structure of this formula, one from the Materials Project in space group P4/mmm too but with its atoms arranged differently, lies 6 meV per atom below the crystal.", "The lowest calculated mixture of competing phases rests on the fitted energy of Ni, with which that metal's compounds are usually off by 0.1 eV for each of its atoms, and seldom by over 0.3. Alloys and other metal-rich compounds of Ni are left out in r²SCAN+U, and one of them might lower the mixture."]}, "run_times": {"this_property": ["r²SCAN+U finite-difference Γ-point phonons with their ground state (32 atoms, 64 k-points, spin-polarised): 5.7 min on 16 vCPUs (AMD EPYC).", "r²SCAN+U single point with Berry-phase polarisation, 22 runs (32 atoms, 100 k-points, spin-polarised): 12 to 83 s each on 16 vCPUs, summing to 15 min.", "HSE06 single point (32 atoms, 3×3×3 k-mesh, spin-polarised): 42 s on 16 vCPUs (Intel Xeon).", "HSE06 DFPT permittivity and Born charges with their ground state (32 atoms, 3×3×3 k-mesh, further k-points of its own for the field's response, spin-polarised): 9.6 min on 32 vCPUs (Intel Xeon).", "PBEsol+U single point (32 atoms, 36 k-points, spin-polarised): 16 s on 4 vCPUs (AMD EPYC).", "PBEsol+U single point (32 atoms, 108 k-points, spin-polarised): 14 s on 16 vCPUs (AMD EPYC).", "PBEsol+U relaxation (32 atoms, 36 k-points, spin-polarised, 6 steps): 13 s on 16 vCPUs (AMD EPYC).", "PBEsol+U single point with band energies, 2 runs (32 atoms, 108 k-points, spin-polarised): 21 s (bands at 41 k-points) and 26 s (bands at 72 k-points) on 16 vCPUs (AMD EPYC).", "PBEsol+U DFPT Γ-point phonons, permittivity and Born charges with their ground state (32 atoms, 72 k-points, further k-points of its own for the field's response, spin-polarised): 2.8 min on 16 vCPUs (AMD EPYC).", "Together these used 12 vCPU-hours."]}}